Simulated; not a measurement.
{"formula": "Hf3GeO8", "space_group": "P-43m", "property": "point defect", "of": {"defect": "Nb on Hf's site"}, "method": {"name": "HSE06 supercell at one k-point, with the atoms held where r²SCAN left them after a search in PBEsol, and corrected for its size", "program": "VASP 6.6.1, with our DFT code for the band gap and the permittivities, and pydefect 0.10.1 for the correction", "known_error": "Twenty donors' levels were 0.13 eV from measured ones on average, but the eight deeper than 0.1 eV were 0.3 off and the worst 1.2."}, "notes": ["Charges from +1 to −1 were calculated, in a supercell of 96 atoms whose images lie 10.1 Å apart. There, at one mean-value k-point, away from Γ, VASP relaxed eleven defect structures with PBEsol, and then, with r²SCAN, the best at each charge that the defect held. A relaxation stops, often at its first step in the second functional, once it is predicted to gain under 4 meV more in the first or 8 meV in the second, and that gain is counted. One that runs out of steps may have up to 50 meV left. The size correction (after Kumagai and Oba) uses a static permittivity of 19.7.", "Where Nb has a partly filled d or f shell, its levels are less sure, since its structures and spins come from semilocal functionals, and a hybrid too can misplace such a shell.", "Each charge's spin was chosen at a k-point that splits degenerate levels, and in PBEsol unless another came close there, so a higher one may be the true one. Only the nearest neighbours are listed, so longer bonds may be left out.", "The remaining notes are on the crystal's structure and ground state.", "The gap in r²SCAN is typically 20 to 30% too narrow, by our tests."], "caution": "Some of these results are doubtful; see the notes after them.", "structure": {"cell": {"a": 5.036}, "sites": [["Hf", "3c", 0, 0.5, 0.5], ["Ge", "1a", 0, 0, 0], ["O", "4e", 0.2043, 0.2043, 0.2043], ["O", "4e", 0.6997, 0.6997, 0.6997]], "relaxed_in": "r²SCAN", "starting_structure": "a calculated one from the Alexandria database"}, "values": {"host_band_gap_eV": 6.1, "stable_charges": [1, 0, -1], "transition_levels": [{"charges": "+1/0", "above_valence_band_eV": 3.1, "below_conduction_band_eV": 3.0}, {"charges": "0/-1", "above_valence_band_eV": 4.87, "below_conduction_band_eV": 1.23}]}, "ground_state": {"method": "r²SCAN", "program": "our DFT code", "energy_above_hull_meV_per_atom": 13, "magnetic_order": "none"}, "notes_on_the_results": {"notes": ["VASP then ran HSE06 on three of the defect's structures and on the perfect cell, with the atoms held. Those are the states that were stable in r²SCAN or might become so, with any other spin that lay lowest in PBEsol but that neither of the two could hold, and the hybrid hasn't tested any other charge. The valence-band top is the perfect cell's highest level, moved by r²SCAN's step from its k-point to the true top, and the gap of 6.1 eV is HSE06's by our DFT code. These values leave out spin–orbit coupling, which hardly changes the ground state's gap.", "As the Fermi level rises through the gap, the defect's charge goes from +1 to 0, then −1. (+1/0) lies 3.10 eV above the valence-band top and 3.00 eV below the conduction-band bottom. (0/−1) lies 4.87 eV above the valence-band top and 1.23 eV below the conduction-band bottom.", "Counting from the valence-band top, the study from r²SCAN's energies, in the same gap, has (+1/0) at 3.27 eV; (0/−1) at 4.91 eV.", "At a charge of +1, it has 8 O at 2.00 to 2.34 Å, where Hf had 8 O at 2.08 to 2.34 Å. At a charge of 0, with one unpaired electron and 95% of the atoms' spin on one Nb, it has 8 O at 2.05 to 2.38 Å, where Hf had 8 O at 2.08 to 2.34 Å. At a charge of −1, with two unpaired electrons and 94% of the atoms' spin on one Nb, it has 8 O at 2.16 to 2.41 Å, where Hf had 8 O at 2.08 to 2.34 Å.", "HSE06 often makes so wide a gap too narrow, by a few tenths of an eV or, in the widest, by over 2 eV, so levels may lie further from one edge or both than is given, and one just inside the true gap may be missed.", "Another form of this crystal is 1 meV per atom lower, so this one may be unstable to a distortion that this supercell can't hold."]}, "run_times": {"this_property": ["Our DFT code, r²SCAN single point (12 atoms, 5×5×5 k-mesh): 7 s on 4 vCPUs (AMD EPYC).", "Our DFT code, HSE06 single point with band energies (12 atoms, 54 k-points, bands at 1 k-point): 20 s on 16 vCPUs (AMD EPYC).", "Our DFT code, r²SCAN single point with band energies (12 atoms, 128 k-points, bands at 4 k-points): 7 s on 4 vCPUs (AMD EPYC).", "Our DFT code, r²SCAN DFPT Γ-point phonons, permittivity and Born charges with their ground state (12 atoms, 5×5×5 k-mesh, further k-points of its own for the field's response): 22 s on 16 vCPUs (AMD EPYC).", "pydefect, finite-size charge corrections, 13 runs: 2 to 4 s each on 4 vCPUs, summing to 41 s.", "Its runs, timed or not, include those on the perfect crystal, and the semilocal search for the defect's structures."]}}